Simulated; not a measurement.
{"formula": "Sr2Sb", "space_group": "I4/mmm", "property": "Seebeck coefficient against doping and temperature", "of": {"carriers": "holes"}, "method": {"name": "Boltzmann equation at a constant relaxation time, on r²SCAN's bands with spin–orbit coupling and without rVV10", "program": "The DFT code and BoltzTraP2 26.3.1", "known_error": "In our tests on six undoped semimetals at 300 K, it had the wrong sign in four, and missed the measured coefficients by 9 to 177 μV/K. In later tests with the DFT code on ScAs and WSi₂, whose bands overlap by over 1 eV, it had the right signs, and missed their small coefficients by up to 7 μV/K. Our only test on a doped crystal whose bands overlap by over 0.1 eV in r²SCAN was Cu₃SbSe₄, which is really a semiconductor, and there it missed measured coefficients by up to 340 μV/K."}, "notes": ["BoltzTraP2 interpolated the bands from 484 k-points that symmetry leaves distinct, and misses further points near the edges by about 3 meV.", "Each mass is that of one parabolic band with as many holes and the same conductivity or Seebeck coefficient. Those are of the holes alone, and count the undoped crystal's own among them.", "The values without an axis are for grains of all orientations side by side.", "While one sign of carrier conducts, the coefficient depends on how the relaxation time changes with energy, and not on its length. The second set of values has scattering in proportion to the density of states, which in doped crystals missed measurements by more, nearly always falling short, and sometimes had the wrong sign. Among undoped semimetals it had the measured sign in CoSi, NbP, NbAs, TaAs and ScAs, but on r²SCAN's bands not in Fe₂VAl.", "Doping only moves the Fermi level in the static crystal's bands, which is crude at 10²¹ per cm³. Phonon drag and polarons are left out, and whether the crystal can be so doped or so heated isn't calculated."], "caution": "Some of these results are doubtful; see the notes after them.", "structure": {"cell": {"a": 5.008, "c": 17.744}, "sites": [["Sr", "4c", 0, 0.5, 0], ["Sr", "4e", 0, 0, 0.1779], ["Sb", "4e", 0, 0, 0.3652]], "relaxed_in": "r²SCAN+rVV10", "starting_structure": "a calculated one from the Materials Project"}, "values": {"net_doping_per_cm3": [1e+18, 1e+19, 1e+20, 1e+21], "seebeck_coefficient_microvolt_per_K": {"300 K": [3, 5, 17, 9], "600 K": [-1, -1, 5, 15], "900 K": [-12, -12, -8, 12]}, "seebeck_coefficient_with_scattering_by_density_of_states_microvolt_per_K": {"300 K": [6, 7, 13, 7], "600 K": [-11, -11, -6, 11], "900 K": [-25, -24, -21, 3]}, "seebeck_coefficient_by_axis_microvolt_per_K": {"a": {"300 K": [3, 5, 17, 9], "600 K": [-2, -1, 4, 16], "900 K": [-11, -11, -7, 13]}, "c": {"300 K": [2, 2, 6, -2], "600 K": [6, 7, 7, -2], "900 K": [-31, -30, -26, -13]}}, "conductivity_over_relaxation_time_1e18_per_ohm_m_s": {"300 K": [23, 23, 24, 37], "600 K": [29, 29, 29, 34], "900 K": [32, 32, 32, 34]}, "conductivity_over_relaxation_time_by_axis_1e18_per_ohm_m_s": {"a": {"300 K": [33, 33, 34, 53], "600 K": [41, 41, 41, 50], "900 K": [46, 46, 46, 49]}, "c": {"300 K": [3.9, 3.9, 3.9, 4.6], "600 K": [4.0, 4.0, 4.0, 4.3], "900 K": [4.3, 4.3, 4.3, 4.2]}}, "undoped_seebeck_coefficient_microvolt_per_K": {"300 K": 3, "600 K": -1, "900 K": -12}, "undoped_seebeck_coefficient_with_scattering_by_density_of_states_microvolt_per_K": {"300 K": 6, "600 K": -11, "900 K": -25}, "undoped_seebeck_coefficient_by_axis_microvolt_per_K": {"a": {"300 K": 3, "600 K": -2, "900 K": -11}, "c": {"300 K": 2, "600 K": 6, "900 K": -31}}, "undoped_conductivity_over_relaxation_time_1e18_per_ohm_m_s": {"300 K": 23, "600 K": 29, "900 K": 32}, "undoped_conductivity_over_relaxation_time_by_axis_1e18_per_ohm_m_s": {"a": {"300 K": 33, "600 K": 41, "900 K": 46}, "c": {"300 K": 3.9, "600 K": 4.0, "900 K": 4.3}}, "undoped_carriers_of_each_sign_per_cm3": {"300 K": 1.4e+20, "600 K": 2.7e+20, "900 K": 4e+20}, "fermi_level_below_the_valence_band_top_eV": {"300 K": [0.05, 0.05, 0.06, 0.18], "600 K": [0.05, 0.05, 0.06, 0.18], "900 K": [0.04, 0.04, 0.06, 0.17]}, "conductivity_mass_in_electron_masses": {"300 K": [0.31, 0.31, 0.34, 0.77], "600 K": [0.51, 0.51, 0.54, 0.89], "900 K": [0.72, 0.72, 0.74, 1.1]}, "seebeck_mass_in_electron_masses": {"300 K": [1.3, 1.3, 1.3, 0.36], "600 K": [1.1, 1.1, 1.1, 0.6], "900 K": [0.96, 0.96, 0.94, 0.67]}, "highest_power_factor_over_relaxation_time_1e10_W_per_m_K2_s": {"300 K": 2.7, "600 K": 1.2, "900 K": 0.45}, "doping_at_that_power_factor_per_cm3": {"300 K": 4e+20, "600 K": 7e+20, "900 K": 1e+21}, "seebeck_coefficient_at_that_power_factor_microvolt_per_K": {"300 K": 30, "600 K": 19, "900 K": 12}, "overlap_of_these_bands_eV": 0.1}, "ground_state": {"method": "r²SCAN+rVV10", "program": "dft", "energy_above_hull_meV_per_atom": 30, "magnetic_order": "none"}, "notes_on_the_results": {"notes": ["The undoped crystal's own electrons and holes change the coefficient by 10 μV/K or more up to 10²⁰ per cm³ at 300 K, up to 10²¹ at 600 K and up to 10²¹ at 900 K, and the second set's often at heavier doping and lower temperature too. Those values, of which some even have their sign reversed, hang on the overlap, and on giving electrons and holes the same relaxation time. r²SCAN can close a real gap. HSE06 gives these bands no gap.", "The bands have an overlap of 0.10 eV, against an overlap of 0.11 eV without spin–orbit coupling. A narrow gap or an overlap can change much with the method, and these results with it.", "Within 0.3 eV of their top, the valence bands have maxima at a point near k = (0.38, 0.37, 0.99) (4 valleys). Here k is in the reciprocal axes of the conventional cell. Valleys with a barrier of under 15 meV between them count as one.", "If the real crystal has a gap, even HSE06 may leave it too narrow or closed, since the structure was relaxed without one, which can move the bonds that set it.", "The undoped values hang on the overlap, and the coefficient above all on the assumption that electrons and holes have the same relaxation time.", "The highest power factor is sought among the dopings of 10¹⁷ to 10²¹ per cm³ that give the coefficient the carriers' own sign, and leave the Fermi level within 0.5 eV of the overlap. At 900 K it is still rising at one of those limits. At 300, 600 and 900 K its coefficient is under 100 μV/K in size, so the carriers' own conduction of heat would leave a poor thermoelectric."]}, "run_times": {"this_property": ["r²SCAN single point, 2 runs (6 atoms): 7 s (75 k-points) and 12 s (392 k-points) on 4 vCPUs (AMD EPYC).", "r²SCAN single point with band energies, 3 runs (6 atoms, 243 k-points): from 12 s (bands at 30 k-points) to 24 s (bands at 129 k-points) on 4 vCPUs (AMD EPYC), summing to 50 s.", "r²SCAN single point with band energies (6 atoms, 243 k-points, bands at 282 k-points): 13 s on 16 vCPUs (AMD EPYC).", "r²SCAN+SOC single point with band energies, 4 runs (6 atoms, 243 k-points): from 12 s (bands at 30 k-points) to 51 s (bands at 269 k-points) on 16 vCPUs (AMD EPYC), summing to 1.9 min.", "BoltzTraP2, band interpolation and Boltzmann transport (6 atoms, 5 bands, 484 irreducible k-points): 13 s on 4 vCPUs (AMD EPYC).", "BoltzTraP2, band interpolation and search for valleys (6 atoms, 5 bands, 484 irreducible k-points): 11 s on 4 vCPUs (AMD EPYC).", "Together these used 41 vCPU-minutes."]}}